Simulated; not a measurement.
{"formula": "Ni4As3Se5", "space_group": "R3", "property": "magnetic ground state among collinear orders", "method": {"name": "r²SCAN", "program": "dft", "known_error": "On metals of V to Ni other than oxides and halides in our tests, it told rightly whether a magnet has a net moment or is an antiferromagnet in 82 of 96, made strong magnets' net moments 14% too large on average, and gave moments to 13 of 22 that have no magnetic order. Its competing phases and elements may have used any of our builds. Put on one zero, their energies agreed within 0.13 meV per atom in nine of ten, but about one magnetic run in fifty ended in another state."}, "notes": ["The moments are spins alone, and a site's is that within a sphere whose radius is about 0.4 of its atom's shortest bond.", "A label such as Ni1 counts that element's sites, in the structure's order.", "Moments that are too large can reverse the polarisation's sign, as they do in iron.", "In our tests r²SCAN made most magnetic metals' net moments too large, a few by over half. A weak moment can be several times too large, and even a large one may not be real."], "caution": "Some of these results are doubtful; see the notes after them.", "values": {"magnetic_order": "ferrimagnetic", "kind_of_order_is_decided_in_this_method": false, "net_moment_μB_per_formula_unit": 0.72, "magnetisation_T": 0.041, "site_moments_μB": {"Ni1": 0.08, "Ni2": [0.6, -0.64], "Se3": [0.05, 0.0]}, "spin_polarisation_at_fermi_level_percent": -7, "list_of_orders": [{"order": "the ground state's order (spins opposed in 2/3 of the Ni2–Ni2 pairs at 4.11 Å, 2/3 at 4.13 Å and 2/3 at 4.18 Å)", "energy_meV_per_magnetic_atom": -7.3}, {"order": "spins opposed in 1/3 of the Ni2–Ni2 pairs at 4.11 Å, 2/3 at 4.13 Å and all at 4.18 Å (0.5 μB on only 3/4 of the Ni)", "energy_meV_per_magnetic_atom": -6.7}, {"order": "spins opposed in 2/3 of the Ni2–Ni2 pairs at 4.11 Å, 2/3 at 4.13 Å and none at 4.18 Å (0.4 μB on only 3/4 of the Ni)", "energy_meV_per_magnetic_atom": -3.8}, {"order": "spins opposed in none of the Ni2–Ni2 pairs at 4.11 Å, 2/3 at 4.13 Å and 2/3 at 4.18 Å (0.4 μB on only 3/4 of the Ni)", "energy_meV_per_magnetic_atom": -2.2}, {"order": "no moments", "energy_meV_per_magnetic_atom": 0}]}, "structure": {"cell": {"a": 8.341, "c": 10.143}, "sites": [["Ni", "3a", 0, 0, 0], ["Ni", "9b", 0.0004, 0.4958, 0.9956], ["As", "9b", 0.0893, 0.4167, 0.7891], ["Se", "3a", 0, 0, 0.376], ["Se", "3a", 0, 0, 0.615], ["Se", "9b", 0.0089, 0.7555, 0.8695]], "relaxed_in": "r²SCAN", "starting_structure": "a calculated one, made by putting other elements into a structure from the Materials Project or the Crystallography Open Database and relaxing it with the learned potential PET-OMat"}, "ground_state": {"method": "r²SCAN", "program": "dft", "energy_above_hull_meV_per_atom": 21}, "notes_on_the_results": {"notes": ["By their coarse meshes of k-points, the list's energies can be several meV off.", "The polarisation is averaged over about 0.1 eV, and is negative since it favours the minority spin.", "The magnetic order is undecided, since most of the net moment is that of Ni spins, alone or in chains or layers, on which the other spins' couplings largely cancel, and no order was obtained that differs only in that these alternate. The values are for the one that ends lowest. Spins are opposed in 2/3 of the Ni2–Ni2 pairs at 4.11 Å and in 2/3 at 4.18 Å. Only some starts reach its moments, and DFT often gives such a metal moments that the real one lacks, so this one's may not be real.", "This is the lowest state found from nine collinear starts. The list's distances and energies, per magnetic atom, are from rougher runs with fewer k-points, on the structure relaxed from parallel spins. With the two compared states relaxed and with the full k-points, this state lies 19.4 meV per magnetic atom below the state without moments. The list leaves out further states, from +6.3 up. The atoms that count as magnetic here are 3/4 of the Ni."]}}